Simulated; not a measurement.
{"formula": "Rb2Zn2OS2", "space_group": "C2/m", "property": "spin–orbit splittings at the band edges", "method": {"name": "r²SCAN with spin–orbit coupling", "program": "dft", "known_error": "In our tests on 11 semiconductors with no atom heavier than tellurium, r²SCAN's split-off energies were typically 5% under the measured ones (in Carrier and Wei, arXiv:cond-mat/0403409), while its gaps are usually too narrow, and its spin splittings have had only one test against measurement (Sakano et al., arXiv:1205.3005)."}, "notes": ["The bands, and so the gap, were made self-consistent with spin–orbit coupling, with no atom moved.", "The crystal has an inversion, which with time reversal keeps every level twofold, so no band's spins are split.", "The remaining notes are on the crystal's structure and ground state.", "The gap in r²SCAN is typically 20 to 30% too narrow, by our tests."], "structure": {"cell": {"a": 12.034, "b": 3.921, "c": 7.642, "beta": 121.25}, "sites": [["Rb", "4i", 0.445, 0, 0.685], ["Zn", "4i", 0.1746, 0, 0.0655], ["O", "2a", 0, 0, 0], ["S", "4i", 0.2017, 0, 0.767]], "relaxed_in": "r²SCAN", "starting_structure": "a calculated one from the Alexandria database"}, "values": {"r²SCAN_gap_without_the_coupling_eV": 2.89, "r²SCAN_gap_with_the_coupling_eV": 2.88, "valence_top_at": "Γ", "conduction_bottom_at": "Γ", "valence_spin_splitting_meV": 0, "valence_spin_splitting_coefficient_α_eV_Å": 0, "conduction_spin_splitting_meV": 0, "conduction_spin_splitting_coefficient_α_eV_Å": 0}, "ground_state": {"method": "r²SCAN", "program": "dft", "energy_above_hull_meV_per_atom": 27, "magnetic_order": "none"}, "notes_on_the_results": {"notes": ["Without the coupling, the valence edge at Γ has three levels within 281 meV. With it, the second pair of levels there lies 188 meV lower than the first, and the third 286 meV lower. The closest fit to one threefold level has a split-off energy of 44 meV. That doesn't count as a value, since unrelated levels can fit so small an energy by chance.", "Without the coupling, the conduction edge isn't a threefold level that lies clear of the other bands, so it gets no split-off energy."]}, "run_times": {"this_property": ["r²SCAN+SOC single point with band energies (7 atoms, 60 k-points, with a search for the band edges over many further k-points): 16 s on 16 vCPUs (Intel Xeon)."]}}